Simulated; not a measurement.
{"formula": "HfPt2Al3", "space_group": "Pmc2_1", "property": "relaxed structure and formation energy", "method": {"name": "r²SCAN", "program": "dft", "known_error": "On alloys and other crystals with few anions or none in our tests, it missed measured formation enthalpies by 0.05 eV per atom and volumes by 1.5% on average. Its competing phases and elements may have used any of our builds. Put on one zero, their energies agreed within 0.13 meV per atom in nine of ten, but about one magnetic run in fifty ended in another state."}, "notes": ["A learned potential took the relaxation's first steps, and DFT finished it. No distortion of lower symmetry was looked for, except any that an order of spins or orbitals brings, so the crystal may be unstable against one.", "The values with spin–orbit coupling rest on a further run, with no atom moved. All the others leave it out.", "The hull is built from a list of measured and predicted phases of these elements, in the same method. Most of those were relaxed by a learned potential and then loosely by DFT, which in a few left the potential's cell as it was.", "In our tests the cohesive energies of 22 transition metals missed by 0.4 eV per atom on average, and a compound carries its elements' errors in proportion.", "The states at the Fermi level are averaged over about 0.1 eV.", "A label such as Pt1 counts that element's sites, in the structure's order.", "The formation energy is relative to hcp Hf, fcc Pt and fcc Al.", "Our list of phases has no other structure of this formula, so none was compared."], "structure": {"cell": {"a": 3.972, "b": 7.588, "c": 6.639}, "sites": [["Hf", "2a", 0, 0.0784, 0], ["Pt", "2a", 0, 0.3838, 0.233], ["Pt", "2b", 0.5, 0.1258, 0.7123], ["Al", "2a", 0, 0.3106, 0.6058], ["Al", "2b", 0.5, 0.1955, 0.3309], ["Al", "2b", 0.5, 0.4086, 0.9337]], "relaxed_in": "r²SCAN", "before_relaxation": {"source": "a calculated one from the Alexandria database", "space_group": "Pmc2_1", "cell": {"a": 3.984, "b": 7.653, "c": 6.666}, "sites": [["Hf", "2a", 0, 0.0809, 0], ["Pt", "2a", 0, 0.3848, 0.2321], ["Pt", "2b", 0.5, 0.125, 0.7121], ["Al", "2a", 0, 0.3092, 0.6056], ["Al", "2b", 0.5, 0.1944, 0.3303], ["Al", "2b", 0.5, 0.4084, 0.9336]]}}, "values": {"formation_energy_eV_per_atom": -0.955, "energy_above_hull_meV_per_atom": 101, "cohesive_energy_eV_per_atom": 5.7, "band_gap_eV": 0.0, "states_at_fermi_level_per_eV_per_atom": 0.39, "unenhanced_sommerfeld_coefficient_mJ_per_K2_per_mol_of_atoms": 0.92, "density_g_per_cm3": 10.78, "volume_Å3_per_atom": 16.67, "magnetic_order": "none", "formation_energy_with_spin_orbit_eV_per_atom": -0.953, "band_gap_with_spin_orbit_eV": 0.0, "states_at_fermi_level_with_spin_orbit_per_eV_per_atom": 0.41, "dimensions_of_bonding": 3, "is_polar": true, "nearest_neighbours_Å": {"Pt–Al": 2.47, "Hf–Pt": 2.78}, "neighbours": {"Hf": "5 Pt (2 at 2.78, 1 at 2.79 and 2 at 2.89 Å), 8 Al at 3.03 to 3.23 Å and 2 Hf at 3.53 Å", "Pt1": "8 Al at 2.47 to 2.86 Å and 1 Hf at 2.79 Å", "Pt2": "5 Al at 2.53 to 2.60 Å and 4 Hf (2 at 2.78 and 2 at 2.89 Å)", "Al1": "4 Pt (1 at 2.47, 2 at 2.53 and 1 at 2.54 Å), 6 Al (2 at 2.84, 2 at 3.04 and 2 at 3.13 Å) and 2 Hf at 3.03 and 3.16 Å [distorted cuboctahedron]", "Al2": "4 Pt (2 at 2.53, 1 at 2.56 and 1 at 2.59 Å), 4 Al (2 at 2.84, 1 at 3.08 and 1 at 3.09 Å) and 4 Hf at 3.09 Å [distorted cuboctahedron]", "Al3": "5 Pt (1 at 2.60, 2 at 2.82 and 2 at 2.86 Å), 6 Al at 3.04 to 3.13 Å and 2 Hf at 3.23 Å"}, "shortest_distances_of_other_pairs_Å": {"Pt–Pt": 3.76}, "lowest_mixture_of_other_formulas": [{"formula": "Pt2Al3", "space_group": "P-3m1", "share_of_atoms": 0.392, "formation_energy_eV_per_atom": -1.083, "structure_is_from": "the Materials Project"}, {"formula": "HfPtAl", "space_group": "P-62c", "share_of_atoms": 0.324, "formation_energy_eV_per_atom": -1.118, "structure_is_from": "the Materials Project"}, {"formula": "Hf6Pt7Al16", "space_group": "Fm-3m", "share_of_atoms": 0.284, "formation_energy_eV_per_atom": -0.948, "structure_is_from": "the Materials Project"}], "energy_above_that_mixture_meV_per_atom": 101}, "notes_on_the_results": {"notes": ["No lower state came from starting with parallel or opposed spins."]}, "run_times": {"relaxation_and_ground_state": ["The learned potential PET-MAD, first guess at the structure, which DFT may not use (12 atoms): 13 s on 4 vCPUs (AMD EPYC).", "r²SCAN single point, 8 runs (12 atoms): from 13 s (168 k-points, light settings) to 28 s (168 k-points, spin-polarised, light settings) on 4 vCPUs (AMD EPYC), summing to 2.6 min.", "r²SCAN single point, 6 runs: from 10 s (12 atoms, 168 k-points, spin-polarised, light settings) to 27 s (24 atoms, 96 k-points, spin-polarised, light settings) on 16 vCPUs (AMD EPYC), summing to 2.1 min.", "r²SCAN relaxation, 2 runs (12 atoms, 5 steps): 14 s (200 k-points) and 24 s (450 k-points) on 16 vCPUs (AMD EPYC).", "r²SCAN single point with band energies (12 atoms, 224 k-points, bands at 210 k-points): 19 s on 16 vCPUs (AMD EPYC).", "r²SCAN single point with density of states (12 atoms, 108 k-points, 864-point k-mesh for the density of states): 13 s on 16 vCPUs (AMD EPYC).", "r²SCAN+SOC single point with density of states (12 atoms, 108 k-points, 864-point k-mesh for the density of states): 48 s on 16 vCPUs (AMD EPYC).", "Together these used 76 vCPU-minutes."]}}